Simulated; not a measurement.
{"formula": "InSb3", "space_group": "P4/nmm", "property": "optical response and colour of a metal", "method": {"name": "r²SCAN+rVV10", "program": "dft", "known_error": "In our tests on 21 metals, its reflectance near 633 nm missed the measured one by 4 percentage points in the median, but by 19 to 28 in copper, TiN and AuAl₂, and in an earlier test by 38 in VN."}, "notes": ["The spectrum is that of independent particles, without local fields or spin–orbit coupling. The free electrons' damping isn't calculated, but taken as 0.1 eV. The transitions between bands are smeared by 0.1 eV, and their lifetimes, which would smooth peaks and dips, are left out.", "A reflectance is a flat surface's at normal incidence, and the colour is that of its mirror reflection in daylight. They and ε are means over polarisations. The film is free-standing and has that mean ε, and the sunlight is AM1.5G. The sphere is far smaller than the wavelength, and a value for a range is a mean over photon energy.", "The lowest plasmon is taken as the first energy at which ε₁ rises through zero with an ε₂ under 2, or under 5 if that zero is sharp. The strongest peak of energy loss can lie far higher. Over 8 eV ε₁ often grazes zero, so the plasmon can be many eV wide, and another zero could have counted. Its energy hasn't been tested against measurement."], "values": {"unscreened_plasma_energy_of_free_electrons_eV": 5.68, "least_unscreened_plasma_energy_over_polarisations_eV": 2.14, "polarisation_of_plasmon_and_onset": "across c", "lowest_plasmon_eV": 14.36, "interband_onset_eV": null, "reflectance_percent": {"450 nm": 72, "550 nm": 72, "633 nm": 68, "650 nm": 67}, "permittivity_at_633_nm": {"ε1": -6.9, "ε2": 27}, "interband_ε2": {"0.5 eV": 47, "0.75 eV": 28, "1 eV": 28, "1.25 eV": 30, "1.5 eV": 25, "2 eV": 27, "3 eV": 15, "5 eV": 5.6}, "plasmonic_quality_−ε1/ε2_at_633_nm": 0.26, "colour_CIELAB": {"L*": 88, "a*": -2, "b*": -1, "C*": 2}, "sunlight_absorbed_by_an_opaque_piece_percent": 30, "daylight_through_a_10_nm_film_percent": 15, "width_of_hyperbolic_range_eV": 0.32, "absorption_of_a_small_sphere_in_water_um2_per_um3": {"400 to 700 nm": 8.5, "700 to 1350 nm": 3.0}, "mean_interband_ε2_from_800_to_2500_nm": 29}, "structure": {"origin_choice": 2, "cell": {"a": 6.008, "c": 6.507}, "sites": [["In", "2c", 0.25, 0.25, 0.212], ["Sb", "2c", 0.25, 0.25, 0.7622], ["Sb", "4f", 0.75, 0.25, 0.2829]], "relaxed_in": "r²SCAN+rVV10", "starting_structure": "a calculated one from the Alexandria database"}, "ground_state": {"method": "r²SCAN+rVV10", "program": "dft", "energy_above_hull_meV_per_atom": 71, "magnetic_order": "none"}, "notes_on_the_results": {"notes": ["The free electrons' plasma energy is 5.68 eV (6.8 across c and 2.1 along c). The plasmon is given for light polarised across c, where the crystal conducts best. With the transitions between bands, the lowest plasmon lies at 14.36 eV, where that polarisation's ε₁ rises through zero and ε₂, with the free electrons' part, is 0.24.", "For light polarised across c, the ε₂ of the transitions between bands is already over 1 at 0.3 eV, the lowest energy that is looked at, so no onset is given. A clear window, in which it stays under 1 just above the plasmon, is looked for only where the plasmon lies under 5 eV.", "At 633 nm, by axis, ε is −23 + 28i across c and 24 + 24i along c. Depending on the polarisation, it reflects 75% across c and 53% along c, a contrast of 22 points.", "The absorption of a small sphere of it in water has no strong, clear peak between 0.5 and 5 eV, but rises to 95 μm² per μm³ by 5 eV. The sphere's plasmon needs ε₁ near −3.5 and a small ε₂.", "From 0.48 eV to 0.80 eV the crystal is hyperbolic: ε₁ is negative for one polarisation and positive for another, and in both larger in size than ε₂. The loss matters least at 0.61 eV, where ε is −161 + 62i across c and 26 + 12i along c. Its lower end is set by the positive ε₁, and just beyond it ε is 12 + 13i along c. Its upper end is set by the positive ε₁, and just beyond it ε is 28 + 28i along c."]}, "run_times": {"this_property": ["r²SCAN+rVV10 single point with independent-particle optics (8 atoms, 250 k-points, 124 bands, k·p interpolation between the k-points): 1.7 min on 4 vCPUs (AMD EPYC)."]}}